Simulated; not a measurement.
{"series": "on AlN(10-10), with one NH₂ on each top Al and one H on each top N: HfL₄ binds at N–H and loses L as HL", "what_changes": "the ligand L", "about": "These values are gathered from the members' own records, and the series may have further members that aren't given here. A pair of members is compared in the methods that have both. The methods disagree on it if two put it in opposite orders, each by more than any stated margin, and it's otherwise too close to tell if one is within that margin. Signs are counted likewise. A percentage is null where the mean size is within the margin. Agreement between methods doesn't show that they're right.", "quantities": [{"quantity": "the barrier from the lowest earlier minimum on the surface to the saddle, in eV", "methods_and_checks": ["Plane-wave PAW DFT on slabs in the DFT code, with no zero-point terms. A learned potential proposed the structures, r²SCAN+rVV10 converged them, and any other method is a single point on those. This sort of step missed our check against measurements. Against 4 measured apparent activation energies, of silanes with silica's OH and of water with Al–CH₃, with zero-point terms added, r²SCAN+rVV10 was off by 0.27 eV on average (31% of their mean size), and too low in 2. On the same structures the error was 0.26 eV (30%) in HSE06-D3(BJ), 0.28 eV (33%) in rev-vdW-DF2, 0.48 eV (56%) in RPBE. Of 5 differences over 0.3 eV between those cases, r²SCAN+rVV10 had the right sign in 3, and was off by 0.45 eV (55%) on average. One reference was measured in supercritical CO₂, and one is our slope through two measured rates. No barrier of a metal precursor, or on a nitride, was checked. As a rough test of energies, one molecule's ligand exchanges in r²SCAN+rVV10 released this share of a whole cycle's measured heat, which includes the film's condensation: 72% for Al₂O₃. RPBE has no dispersion term, so can put a state that dispersion binds, as it does a large adsorbed molecule, far too high. The methods' agreement is therefore also counted without it."], "members": [{"member": "Cl", "note": "Its own record lists a doubt.", "r²SCAN+rVV10": 0.85, "HSE06-D3(BJ)": 0.78, "rev-vdW-DF2": 0.75, "RPBE": 0.79, "ωB97M-V": 0.95}, {"member": "NEtMe", "note": "Its own record lists a doubt.", "r²SCAN+rVV10": 0.77, "HSE06-D3(BJ)": 0.8, "rev-vdW-DF2": 0.8, "RPBE": 1.14, "ωB97M-V": 0.85}, {"member": "NMe₂", "note": "Its own record lists a doubt.", "r²SCAN+rVV10": 0.71, "HSE06-D3(BJ)": 0.73, "rev-vdW-DF2": 0.79, "RPBE": 1.3, "ωB97M-V": 0.69}], "agreement": {"margin": 0.03, "all methods but RPBE": {"on_each_member's_sign": {"agree": 3, "disagree": 0}, "on_each_pair's_order": {"agree": 0, "disagree": 2, "too_close_to_tell": 1}}, "all methods": {"on_each_member's_sign": {"agree": 3, "disagree": 0}, "on_each_pair's_order": {"agree": 0, "disagree": 3}}, "HSE06-D3(BJ) against r²SCAN+rVV10": {"on_each_member's_sign": {"agree": 3, "disagree": 0}, "on_each_pair's_order": {"agree": 2, "disagree": 0, "too_close_to_tell": 1}, "mean_difference": -0.00667, "mean_absolute_difference_as_percent_of_the_mean_size": 5.2, "mean_absolute_difference_in_changes_between_members_as_percent_of_their_mean_size": 71.4}, "rev-vdW-DF2 against r²SCAN+rVV10": {"on_each_member's_sign": {"agree": 3, "disagree": 0}, "on_each_pair's_order": {"agree": 0, "disagree": 2, "too_close_to_tell": 1}, "mean_difference": 0.00333, "mean_absolute_difference_as_percent_of_the_mean_size": 9.0, "mean_absolute_difference_in_changes_between_members_as_percent_of_their_mean_size": 128.6}, "ωB97M-V against r²SCAN+rVV10": {"on_each_member's_sign": {"agree": 3, "disagree": 0}, "on_each_pair's_order": {"agree": 3, "disagree": 0}, "mean_difference": 0.0533, "mean_absolute_difference_as_percent_of_the_mean_size": 8.6, "mean_absolute_difference_in_changes_between_members_as_percent_of_their_mean_size": 85.7}, "RPBE against r²SCAN+rVV10": {"on_each_member's_sign": {"agree": 3, "disagree": 0}, "on_each_pair's_order": {"agree": 0, "disagree": 3}, "mean_difference": 0.3, "mean_absolute_difference_as_percent_of_the_mean_size": 43.8, "mean_absolute_difference_in_changes_between_members_as_percent_of_their_mean_size": 464.3}}}, {"quantity": "the largest rise on the whole way from the reactants to the products, any desorption included, in eV", "methods_and_checks": ["Plane-wave PAW DFT on slabs in the DFT code, with no zero-point terms. A learned potential proposed the structures, r²SCAN+rVV10 converged them, and any other method is a single point on those. This sort of step missed our check against measurements. Against 4 measured apparent activation energies, of silanes with silica's OH and of water with Al–CH₃, with zero-point terms added, r²SCAN+rVV10 was off by 0.27 eV on average (31% of their mean size), and too low in 2. On the same structures the error was 0.26 eV (30%) in HSE06-D3(BJ), 0.28 eV (33%) in rev-vdW-DF2, 0.48 eV (56%) in RPBE. Of 5 differences over 0.3 eV between those cases, r²SCAN+rVV10 had the right sign in 3, and was off by 0.45 eV (55%) on average. One reference was measured in supercritical CO₂, and one is our slope through two measured rates. No barrier of a metal precursor, or on a nitride, was checked. As a rough test of energies, one molecule's ligand exchanges in r²SCAN+rVV10 released this share of a whole cycle's measured heat, which includes the film's condensation: 72% for Al₂O₃. RPBE has no dispersion term, so can put a state that dispersion binds, as it does a large adsorbed molecule, far too high. The methods' agreement is therefore also counted without it."], "members": [{"member": "Cl", "note": "Its own record lists a doubt.", "r²SCAN+rVV10": 1.79, "HSE06-D3(BJ)": 1.74, "rev-vdW-DF2": 1.59, "RPBE": 1.0, "ωB97M-V": 1.79}, {"member": "NEtMe", "note": "Its own record lists a doubt.", "r²SCAN+rVV10": 0.77, "HSE06-D3(BJ)": 0.8, "rev-vdW-DF2": 0.8, "RPBE": 2.55, "ωB97M-V": 0.85}, {"member": "NMe₂", "note": "Its own record lists a doubt.", "r²SCAN+rVV10": 0.71, "HSE06-D3(BJ)": 0.73, "rev-vdW-DF2": 0.79, "RPBE": 2.53, "ωB97M-V": 0.69}], "agreement": {"margin": 0.03, "all methods but RPBE": {"on_each_member's_sign": {"agree": 3, "disagree": 0}, "on_each_pair's_order": {"agree": 2, "disagree": 0, "too_close_to_tell": 1}}, "all methods": {"on_each_member's_sign": {"agree": 3, "disagree": 0}, "on_each_pair's_order": {"agree": 0, "disagree": 2, "too_close_to_tell": 1}}, "HSE06-D3(BJ) against r²SCAN+rVV10": {"on_each_member's_sign": {"agree": 3, "disagree": 0}, "on_each_pair's_order": {"agree": 3, "disagree": 0}, "mean_difference": 0.0, "mean_absolute_difference_as_percent_of_the_mean_size": 3.1, "mean_absolute_difference_in_changes_between_members_as_percent_of_their_mean_size": 7.4}, "rev-vdW-DF2 against r²SCAN+rVV10": {"on_each_member's_sign": {"agree": 3, "disagree": 0}, "on_each_pair's_order": {"agree": 2, "disagree": 0, "too_close_to_tell": 1}, "mean_difference": -0.03, "mean_absolute_difference_as_percent_of_the_mean_size": 9.5, "mean_absolute_difference_in_changes_between_members_as_percent_of_their_mean_size": 25.9}, "ωB97M-V against r²SCAN+rVV10": {"on_each_member's_sign": {"agree": 3, "disagree": 0}, "on_each_pair's_order": {"agree": 3, "disagree": 0}, "mean_difference": 0.02, "mean_absolute_difference_as_percent_of_the_mean_size": 3.1, "mean_absolute_difference_in_changes_between_members_as_percent_of_their_mean_size": 9.3}, "RPBE against r²SCAN+rVV10": {"on_each_member's_sign": {"agree": 3, "disagree": 0}, "on_each_pair's_order": {"agree": 0, "disagree": 2, "too_close_to_tell": 1}, "mean_difference": 0.937, "mean_absolute_difference_as_percent_of_the_mean_size": 134.3, "mean_absolute_difference_in_changes_between_members_as_percent_of_their_mean_size": 241.7}}}, {"quantity": "the saddle's energy from the gas, in eV", "methods_and_checks": ["Plane-wave PAW DFT on slabs in the DFT code, with no zero-point terms. A learned potential proposed the structures, r²SCAN+rVV10 converged them, and any other method is a single point on those. This sort of step missed our check against measurements. Against 4 measured apparent activation energies, of silanes with silica's OH and of water with Al–CH₃, with zero-point terms added, r²SCAN+rVV10 was off by 0.27 eV on average (31% of their mean size), and too low in 2. On the same structures the error was 0.26 eV (30%) in HSE06-D3(BJ), 0.28 eV (33%) in rev-vdW-DF2, 0.48 eV (56%) in RPBE. Of 5 differences over 0.3 eV between those cases, r²SCAN+rVV10 had the right sign in 3, and was off by 0.45 eV (55%) on average. One reference was measured in supercritical CO₂, and one is our slope through two measured rates. No barrier of a metal precursor, or on a nitride, was checked. As a rough test of energies, one molecule's ligand exchanges in r²SCAN+rVV10 released this share of a whole cycle's measured heat, which includes the film's condensation: 72% for Al₂O₃. RPBE has no dispersion term, so can put a state that dispersion binds, as it does a large adsorbed molecule, far too high. The methods' agreement is therefore also counted without it."], "members": [{"member": "Cl", "note": "Its own record lists a doubt.", "r²SCAN+rVV10": -1.39, "HSE06-D3(BJ)": -1.69, "rev-vdW-DF2": -1.12, "RPBE": 0.34, "ωB97M-V": -1.45}, {"member": "NEtMe", "note": "Its own record lists a doubt.", "r²SCAN+rVV10": -0.47, "HSE06-D3(BJ)": -0.52, "rev-vdW-DF2": -0.17, "RPBE": 2.55, "ωB97M-V": -0.52}, {"member": "NMe₂", "note": "Its own record lists a doubt.", "r²SCAN+rVV10": -0.38, "HSE06-D3(BJ)": -0.41, "rev-vdW-DF2": -0.03, "RPBE": 2.53, "ωB97M-V": -0.48}], "agreement": {"margin": 0.03, "all methods but RPBE": {"on_each_member's_sign": {"agree": 2, "disagree": 0, "too_close_to_tell": 1}, "on_each_pair's_order": {"agree": 3, "disagree": 0}}, "all methods": {"on_each_member's_sign": {"agree": 0, "disagree": 3}, "on_each_pair's_order": {"agree": 2, "disagree": 0, "too_close_to_tell": 1}}, "HSE06-D3(BJ) against r²SCAN+rVV10": {"on_each_member's_sign": {"agree": 3, "disagree": 0}, "on_each_pair's_order": {"agree": 3, "disagree": 0}, "mean_difference": -0.127, "mean_absolute_difference_as_percent_of_the_mean_size": 17.0, "mean_absolute_difference_in_changes_between_members_as_percent_of_their_mean_size": 26.7}, "rev-vdW-DF2 against r²SCAN+rVV10": {"on_each_member's_sign": {"agree": 2, "disagree": 0, "too_close_to_tell": 1}, "on_each_pair's_order": {"agree": 3, "disagree": 0}, "mean_difference": 0.307, "mean_absolute_difference_as_percent_of_the_mean_size": 41.1, "mean_absolute_difference_in_changes_between_members_as_percent_of_their_mean_size": 7.9}, "ωB97M-V against r²SCAN+rVV10": {"on_each_member's_sign": {"agree": 3, "disagree": 0}, "on_each_pair's_order": {"agree": 3, "disagree": 0}, "mean_difference": -0.07, "mean_absolute_difference_as_percent_of_the_mean_size": 9.4, "mean_absolute_difference_in_changes_between_members_as_percent_of_their_mean_size": 5.0}, "RPBE against r²SCAN+rVV10": {"on_each_member's_sign": {"agree": 0, "disagree": 3}, "on_each_pair's_order": {"agree": 2, "disagree": 0, "too_close_to_tell": 1}, "mean_difference": 2.55, "mean_absolute_difference_as_percent_of_the_mean_size": 342.0, "mean_absolute_difference_in_changes_between_members_as_percent_of_their_mean_size": 127.7}}}, {"quantity": "the adsorption energy, in eV", "methods_and_checks": ["Plane-wave PAW DFT on slabs in the DFT code, with no zero-point terms. A learned potential proposed the structures, r²SCAN+rVV10 converged them, and any other method is a single point on those. This sort of step missed our check against measurements. Against 4 measured apparent activation energies, of silanes with silica's OH and of water with Al–CH₃, with zero-point terms added, r²SCAN+rVV10 was off by 0.27 eV on average (31% of their mean size), and too low in 2. On the same structures the error was 0.26 eV (30%) in HSE06-D3(BJ), 0.28 eV (33%) in rev-vdW-DF2, 0.48 eV (56%) in RPBE. Of 5 differences over 0.3 eV between those cases, r²SCAN+rVV10 had the right sign in 3, and was off by 0.45 eV (55%) on average. One reference was measured in supercritical CO₂, and one is our slope through two measured rates. No barrier of a metal precursor, or on a nitride, was checked. As a rough test of energies, one molecule's ligand exchanges in r²SCAN+rVV10 released this share of a whole cycle's measured heat, which includes the film's condensation: 72% for Al₂O₃. RPBE has no dispersion term, so can put a state that dispersion binds, as it does a large adsorbed molecule, far too high. The methods' agreement is therefore also counted without it."], "members": [{"member": "Cl", "note": "Its own record lists a doubt.", "r²SCAN+rVV10": -2.24, "HSE06-D3(BJ)": -2.46, "rev-vdW-DF2": -1.87, "RPBE": -0.46, "ωB97M-V": -2.4}, {"member": "NEtMe", "note": "Its own record lists a doubt.", "r²SCAN+rVV10": -1.24, "HSE06-D3(BJ)": -1.31, "rev-vdW-DF2": -0.97, "RPBE": 1.42, "ωB97M-V": -1.37}, {"member": "NMe₂", "note": "Its own record lists a doubt.", "r²SCAN+rVV10": -1.09, "HSE06-D3(BJ)": -1.14, "rev-vdW-DF2": -0.82, "RPBE": 1.23, "ωB97M-V": -1.17}], "agreement": {"margin": 0.03, "all methods but RPBE": {"on_each_member's_sign": {"agree": 3, "disagree": 0}, "on_each_pair's_order": {"agree": 3, "disagree": 0}}, "all methods": {"on_each_member's_sign": {"agree": 1, "disagree": 2}, "on_each_pair's_order": {"agree": 2, "disagree": 1}}, "HSE06-D3(BJ) against r²SCAN+rVV10": {"on_each_member's_sign": {"agree": 3, "disagree": 0}, "on_each_pair's_order": {"agree": 3, "disagree": 0}, "mean_difference": -0.113, "mean_absolute_difference_as_percent_of_the_mean_size": 7.4, "mean_absolute_difference_in_changes_between_members_as_percent_of_their_mean_size": 14.8}, "rev-vdW-DF2 against r²SCAN+rVV10": {"on_each_member's_sign": {"agree": 3, "disagree": 0}, "on_each_pair's_order": {"agree": 3, "disagree": 0}, "mean_difference": 0.303, "mean_absolute_difference_as_percent_of_the_mean_size": 19.9, "mean_absolute_difference_in_changes_between_members_as_percent_of_their_mean_size": 8.7}, "ωB97M-V against r²SCAN+rVV10": {"on_each_member's_sign": {"agree": 3, "disagree": 0}, "on_each_pair's_order": {"agree": 3, "disagree": 0}, "mean_difference": -0.123, "mean_absolute_difference_as_percent_of_the_mean_size": 8.1, "mean_absolute_difference_in_changes_between_members_as_percent_of_their_mean_size": 7.0}, "RPBE against r²SCAN+rVV10": {"on_each_member's_sign": {"agree": 1, "disagree": 2}, "on_each_pair's_order": {"agree": 2, "disagree": 1}, "mean_difference": 2.25, "mean_absolute_difference_as_percent_of_the_mean_size": 147.9, "mean_absolute_difference_in_changes_between_members_as_percent_of_their_mean_size": 76.5}}}, {"quantity": "the reaction energy, in eV", "methods_and_checks": ["Plane-wave PAW DFT on slabs in the DFT code, with no zero-point terms. A learned potential proposed the structures, r²SCAN+rVV10 converged them, and any other method is a single point on those. This sort of step missed our check against measurements. Against 4 measured apparent activation energies, of silanes with silica's OH and of water with Al–CH₃, with zero-point terms added, r²SCAN+rVV10 was off by 0.27 eV on average (31% of their mean size), and too low in 2. On the same structures the error was 0.26 eV (30%) in HSE06-D3(BJ), 0.28 eV (33%) in rev-vdW-DF2, 0.48 eV (56%) in RPBE. Of 5 differences over 0.3 eV between those cases, r²SCAN+rVV10 had the right sign in 3, and was off by 0.45 eV (55%) on average. One reference was measured in supercritical CO₂, and one is our slope through two measured rates. No barrier of a metal precursor, or on a nitride, was checked. As a rough test of energies, one molecule's ligand exchanges in r²SCAN+rVV10 released this share of a whole cycle's measured heat, which includes the film's condensation: 72% for Al₂O₃. RPBE has no dispersion term, so can put a state that dispersion binds, as it does a large adsorbed molecule, far too high. The methods' agreement is therefore also counted without it."], "members": [{"member": "Cl", "note": "Its own record lists a doubt.", "r²SCAN+rVV10": -0.55, "HSE06-D3(BJ)": -0.83, "rev-vdW-DF2": -0.39, "RPBE": 0.5, "ωB97M-V": -0.68}, {"member": "NEtMe", "note": "Its own record lists a doubt. In RPBE another of its products lies lower.", "r²SCAN+rVV10": -0.99, "HSE06-D3(BJ)": -1.18, "rev-vdW-DF2": -0.77, "RPBE": 0.81, "ωB97M-V": -1.18}, {"member": "NMe₂", "note": "Its own record lists a doubt.", "r²SCAN+rVV10": -0.89, "HSE06-D3(BJ)": -1.07, "rev-vdW-DF2": -0.67, "RPBE": 0.56, "ωB97M-V": -1.04}], "agreement": {"margin": 0.03, "all methods but RPBE": {"on_each_member's_sign": {"agree": 3, "disagree": 0}, "on_each_pair's_order": {"agree": 3, "disagree": 0}}, "all methods": {"on_each_member's_sign": {"agree": 0, "disagree": 3}, "on_each_pair's_order": {"agree": 0, "disagree": 3}}, "HSE06-D3(BJ) against r²SCAN+rVV10": {"on_each_member's_sign": {"agree": 3, "disagree": 0}, "on_each_pair's_order": {"agree": 3, "disagree": 0}, "mean_difference": -0.217, "mean_absolute_difference_as_percent_of_the_mean_size": 26.7, "mean_absolute_difference_in_changes_between_members_as_percent_of_their_mean_size": 22.7}, "rev-vdW-DF2 against r²SCAN+rVV10": {"on_each_member's_sign": {"agree": 3, "disagree": 0}, "on_each_pair's_order": {"agree": 3, "disagree": 0}, "mean_difference": 0.2, "mean_absolute_difference_as_percent_of_the_mean_size": 24.7, "mean_absolute_difference_in_changes_between_members_as_percent_of_their_mean_size": 13.6}, "ωB97M-V against r²SCAN+rVV10": {"on_each_member's_sign": {"agree": 3, "disagree": 0}, "on_each_pair's_order": {"agree": 3, "disagree": 0}, "mean_difference": -0.157, "mean_absolute_difference_as_percent_of_the_mean_size": 19.3, "mean_absolute_difference_in_changes_between_members_as_percent_of_their_mean_size": 13.6}, "RPBE against r²SCAN+rVV10": {"on_each_member's_sign": {"agree": 0, "disagree": 3}, "on_each_pair's_order": {"agree": 0, "disagree": 3}, "mean_difference": 1.43, "mean_absolute_difference_as_percent_of_the_mean_size": 177.0, "mean_absolute_difference_in_changes_between_members_as_percent_of_their_mean_size": 170.5}}}]}